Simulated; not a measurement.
{"material": "I4₁/amd YSi₂(001) on Fd-3m LaPt₂(100)", "family": "joints between two conductors", "design": {"substrate": "LaPt2", "film": "YSi2", "fit": 1}, "method": "One abrupt interface between two stoichiometric slabs in vacuum, at 0 K, with the film strained to the substrate. Indices are on the axes of each space group's standard setting. Each crystal was relaxed beforehand in r²SCAN+rVV10 in VASP. The learned potential PET-MAD ranked its faces and endings, and with D3 chose the arrangement, and but for magnetic metals and some other magnets set the film's thinning and inner displacements and each slab's far face, which DFT holds as they are. r²SCAN+rVV10 in our DFT code (PAW, 480 eV, dipole correction) relaxed up to 6 Å on each side of the interface, and the same atoms of each slab alone, for up to three pairs of endings. The values are those of the pair with the highest work of separation less the cost of its two cuts, which is the potential's less what the bare slabs gain in DFT.", "check_against_measurements": {"summary": "The works were compared with published values for 30 pairs. The 6 pairs of solid elements, whose values rest on estimated surface energies, were 0.27 J/m² off (root mean square), but the 24 of a metal on a carbide, nitride or boride, mostly measured as liquid drops and then raised by 28% (the median by which the solid metals' calculated surface energies exceed their liquids' measured surface tensions), were 1.3 J/m² too high on average, and their differences hardly beat predicting none (1.15 against 1.26 J/m²). The work functions of 41 faces, nearly all of elements, were 0.31 eV off, and 0.11 eV too low on average. Works between other compounds, and the distance, are unchecked. About a fifth of the library was added after this comparison: most of its magnets, ordered alloys and semimetals, every crystal of over 24 atoms, and those with Pr, Nd or a noble gas.", "properties": {"work of separation": {"bar": "missed, with an error in a change of 1.18 J/m², against a bar of 0.45 and 1.44 for predicting no change", "least_change_taken_as_resolved": "1.45 J/m²"}, "contact potential": {"bar": "missed, with an error in a change of 0.41 eV, against a bar of 0.30 and 0.82 for predicting no change", "least_change_taken_as_resolved": "0.45 eV"}}}, "warnings": ["Nothing tests how far the two crystals would react in time, or whether this interface could be grown. Other faces, endings or oxygen contents can give very different values."], "substrate": {"formula": "LaPt2", "space_group": "Fd-3m", "lattice_lengths_A": [7.801, 7.801, 7.801], "face": "(100)", "cells_in_the_ending": 1, "outer_planes_before_relaxing": "Pt₂, La at 1.0 Å, Pt₂ at 2.0 Å, La at 2.9 Å", "on_the_relaxed_bare_face": "each element's outermost atom lies at a depth of 0.0 Å for Pt and 0.3 Å for La", "bare_work_function_eV": 3.97}, "film": {"formula": "YSi2", "space_group": "I4_1/amd", "lattice_lengths_A": [3.953, 3.953, 14.593], "face": "(001)", "cells_in_the_ending": 1, "outer_planes_before_relaxing": "Si, Y at 1.2 Å, Si at 2.4 Å", "on_the_relaxed_bare_face": "each element's outermost atom lies at a depth of 0.0 Å for Si and 1.1 Å for Y", "note": "The lattice lengths are the unstrained crystal's, and the bare levels the strained film's.", "bare_work_function_eV": 4.51}, "fit": "2 cells of YSi₂(001) on 1 of LaPt₂(100), with [110] along [011], in 30.4 Å² and 42 atoms; the film is strained by −1.3% and −1.3% in the plane and +1.9% along its normal", "values": {"work_of_separation_J_per_m2": 3.35, "shortest_distance_across_A": 2.37, "contact_potential_eV": 0.54}, "standard_errors": {}, "definitions": {"work_of_separation_J_per_m2": "The energy to part the interface into two relaxed slabs, with the film still strained.", "shortest_distance_across_A": "The shortest distance between an atom of the substrate and one of the film.", "contact_potential_eV": "The film's work function less the substrate's, on the bare faces that join."}, "search": ["the learned potential PET-MAD, with D3's dispersion, relaxed 30 placings of 3 pairs of endings, and has a work of separation of 3.36 J/m² for this one", "LaPt₂ ends, before relaxing and in one cell of its face, in Pt₂, La at 1.0 Å, Pt₂ at 2.0 Å, La at 2.9 Å", "YSi₂ ends, before relaxing and in one cell of its face, in Si, Y at 1.2 Å, Si at 2.4 Å"], "other_endings": ["in the same DFT with LaPt₂ ending in Pt, La at 1.0 Å, Pt₂ at 2.0 Å, La at 2.9 Å (the cut goes through a plane of Pt₂, and leaves it partly filled, with Pt), which ranks 0.25 J/m² behind: contact potential +1.04 eV and work of separation 3.12 J/m², with a bare work function of 3.47 eV for LaPt₂ and Si–Pt nearest across (its joined cell's furthest atom, of Si, moved 2.40 Å; less sure, for a rearranged joined cell)", "in the same DFT with LaPt₂ ending in La, Pt₂ at 1.0 Å, La at 2.0 Å, Pt₂ at 2.9 Å, which ranks 0.99 J/m² behind: contact potential +1.82 eV and work of separation 2.30 J/m², with a bare work function of 2.69 eV for LaPt₂ and Si–Pt nearest across (its joined cell's furthest atom, of Si, moved 0.47 Å)"], "bonding": "shortest distance across 2.37 Å (Si–Pt, the film's atom first); contacts within 1.17 times their covalent radii and 0.7 Å of both atoms' shortest: Si–Pt 13.1 per nm² at 2.37–2.41 Å, Si–La 3.3 per nm² at 2.88 Å", "structure": {"cell_A": [[5.516, 0.0, 0.0], [0.0, 5.516, 0.0], [0.0, 0.0, 38.4]], "symbols": "La Pt Pt La Pt Pt La Pt Pt La Pt Pt La Pt Pt La Pt Pt Si Y Si Si Y Si Si Y Si Si Y Si Si Y Si Si Y Si Si Y Si Si Y Si", "substrate_atoms": 18, "positions_from_the_learned_potential_A": [[5.51, 0.01, 6.64], [1.44, 2.75, 7.59], [4.08, 2.76, 7.59], [2.75, 0.0, 8.54], [0.0, 4.15, 9.46], [5.51, 1.36, 9.46], [2.76, 2.76, 10.48], [4.14, 5.52, 11.44], [1.38, 0.0, 11.44], [0.01, 2.76, 12.45], [2.75, 1.37, 13.39], [2.75, 4.14, 13.38], [5.47, 0.0, 14.38], [1.42, 2.76, 15.33], [4.18, 2.75, 15.28], [2.68, 5.5, 16.38], [0.05, 4.12, 17.33], [0.06, 1.39, 17.32], [0.18, 1.38, 31.76], [2.94, 1.38, 30.64], [0.19, 1.38, 29.46], [1.56, 5.51, 28.18], [1.56, 2.76, 26.98], [1.56, 5.51, 25.85], [2.94, 1.38, 24.56], [0.18, 1.37, 23.41], [2.9, 1.42, 22.19], [1.54, 2.74, 20.81], [1.55, 5.5, 19.85], [1.73, 2.75, 18.35], [2.94, 4.14, 31.76], [0.19, 4.14, 30.64], [2.95, 4.14, 29.46], [4.32, 2.75, 28.18], [4.32, 5.51, 26.98], [4.32, 2.76, 25.85], [0.18, 4.14, 24.56], [2.94, 4.14, 23.4], [0.22, 4.09, 22.21], [4.33, 5.51, 21.05], [4.29, 2.77, 19.81], [4.3, 0.02, 18.76]], "relaxed_positions_A": [[5.51, 0.01, 6.64], [1.44, 2.75, 7.59], [4.08, 2.76, 7.59], [2.75, 0.0, 8.54], [0.0, 4.15, 9.46], [5.51, 1.36, 9.46], [2.76, 2.76, 10.48], [4.14, 5.52, 11.44], [1.38, 0.0, 11.44], [0.0, 2.76, 12.46], [2.76, 1.38, 13.37], [2.76, 4.14, 13.37], [5.47, 0.01, 14.37], [1.39, 2.76, 15.28], [4.16, 2.77, 15.28], [2.68, 5.53, 16.35], [0.05, 4.12, 17.29], [0.05, 1.4, 17.29], [0.16, 1.38, 31.82], [2.92, 1.38, 30.7], [0.16, 1.38, 29.52], [1.54, 5.5, 28.24], [1.54, 2.75, 27.04], [1.54, 5.51, 25.92], [2.91, 1.37, 24.62], [0.17, 1.37, 23.42], [2.9, 1.42, 22.21], [1.56, 2.75, 20.8], [1.55, 5.5, 19.86], [1.73, 2.77, 18.35], [2.91, 4.13, 31.82], [0.16, 4.13, 30.7], [2.92, 4.13, 29.52], [4.29, 2.75, 28.24], [4.29, 5.51, 27.04], [4.29, 2.75, 25.92], [0.16, 4.13, 24.62], [2.93, 4.14, 23.43], [0.22, 4.1, 22.22], [4.32, 5.51, 21.03], [4.31, 2.76, 19.83], [4.31, -0.0, 18.72]], "largest_force_eV_per_A": 0.016}, "run_times": ["structure search with the learned potential PET-MAD and D3 (42 atoms): 118 s on 16 vCPUs (AMD EPYC).", "r²SCAN+rVV10 relaxation of a slab in our DFT code, 7 runs (18 to 42 atoms): 34 to 144 s each on 16 vCPUs (AMD EPYC, Intel Xeon).", "r²SCAN+rVV10 single point of a slab in our DFT code, 7 runs (18 to 42 atoms): 17 to 84 s each on 16 vCPUs (AMD EPYC, Intel Xeon)."]}